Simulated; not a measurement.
{"formula": "BaCu2Se2", "space_group": "Pnma", "property": "band gap under pressure", "method": {"name": "r²SCAN, from cells of slightly less and more volume with the shape and atoms relaxed, at 0 K", "program": "dft", "known_error": "In our tests of r²SCAN on nine mostly stiff crystals without moments, the gap's dE/d ln V was on average 1.0 eV from the measured one and its dE/dP 7 meV per GPa, though a soft crystal's error per GPa can be many times that."}, "notes": ["The remaining notes are on the crystal's structure and ground state.", "r²SCAN puts Cu's and Ag's filled d levels too high, so such a compound's gap is typically 0.6 to 1.1 eV too narrow, and can close."], "values": {"gap_slope_with_pressure_meV_per_GPa": 41.6, "gap_slope_with_log_volume_eV": -2.62, "least_direct_gap_slope_with_log_volume_eV": -2.62, "hydrostatic_bulk_modulus_GPa": 63.0}, "structure": {"cell": {"a": 9.576, "b": 4.198, "c": 10.783}, "sites": [["Ba", "4c", 0.2414, 0.25, 0.1772], ["Cu", "4c", 0.0555, 0.25, 0.8885], ["Cu", "4c", 0.0783, 0.25, 0.4572], ["Se", "4c", 0.341, 0.25, 0.4608], ["Se", "4c", 0.4788, 0.25, 0.8309]], "relaxed_in": "r²SCAN", "starting_structure": "a measured one from the Crystallography Open Database"}, "ground_state": {"method": "r²SCAN", "program": "dft", "energy_above_hull_meV_per_atom": 1, "band_gap_eV": 0.99, "magnetic_order": "none"}, "notes_on_the_results": {"notes": ["With 2% less and more volume (steps of 0.02 in ln V), and the shape and atoms relaxed, the pressure changes by +1.32 and −1.20 GPa, which is a bulk modulus of 63.0 GPa. Each 1% of volume changes a by 0.44%, b by 0.30% and c by 0.26%.", "The r²SCAN gap changes by +52 meV when squeezed and by −53 meV when stretched, so dE/d ln V is −2.62 eV and dE/dP is 41.6 meV per GPa.", "The gap stays direct, so the least direct gap has nearly the same slope.", "The remaining notes are on the crystal's structure and ground state.", "An estimate puts this formula's other structure higher. It rests on a stored DFT result in the DFT code's r²SCAN+D3, shifted by a fit to the scale of the DFT code's r²SCAN. Only the shift depends on a structure that a learned potential relaxed."]}, "run_times": {"this_property": ["r²SCAN relaxation in a fixed cell, 6 runs (20 atoms, 96 k-points): from 20 s (2 steps) to 49 s (4 steps) on 16 vCPUs (AMD EPYC), summing to 3.5 min.", "r²SCAN single point with band energies, 3 runs (20 atoms, bands at 24 k-points): from 11 s (24 k-points) to 19 s (60 k-points) on 16 vCPUs (AMD EPYC), summing to 48 s.", "Together these used 69 vCPU-minutes."]}}